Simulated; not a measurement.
{"what": "The least recoil energy that knocks Cl off a surface, as in sputtering and in the ion step of plasma atomic layer etching", "surface": "Si₀.₅Ge₀.₅(100)-(2×1), with one H on each dimer atom, then modified (H replaced by Cl: 4 in the cell, or 3.3 per nm²)", "kick": "It's given to the Cl atom, along the outward normal.", "series": "Other records change the material, its ending, the modifier, its coverage, the kicked atoms or the angle.", "method": "Born–Oppenheimer molecular dynamics in plane-wave PAW DFT, with r²SCAN in VASP, a cutoff of 400 eV and no dipole correction. It has a shifted 2×2 mesh, Gaussian smearing of 0.08 eV, whose free energy it follows, and the PAW files Cl, Ge, H and Si.", "search": "The kicked atoms are given one common velocity, and the rest start still, at 0 K. Velocity Verlet moves them on VASP's forces, with no thermostat and a time step that keeps each move under about 0.1 Å. As bonds stretch, the electrons are solved again from spin-polarised starts, and a lower state is taken. A trial near the threshold then goes back to about where that state became the lower. The energy that it still gains is added to the outward motion of the kicked atoms and their ligands. A trial ends once the leading atom has turned back, or has come clear, with whatever it carries, by 2.5 Å more than the covalent radii's sum and at least 4 Å, or by 0.8 Å less once it's over the whole slab and pulled by under 0.2 eV/Å. One that does neither in 1.6 ps or 700 steps, or that nears the slab's next image, counts as not leaving. One that is clear counts as leaving if it has energy to spare. That is its kinetic energy along the normal, less the binding that remains and the numerical drift of the total energy, of which a hot molecule, or one with atoms that weren't kicked, is charged only its rise's share. The binding comes from the slab and the fragment calculated apart, each neutral and as it stands. Kicks are tried until one that takes it off and one that doesn't lie within 6%. That assumes that a stronger kick never does less, which can fail where the atom runs into others or can take them with it. Where that seemed likely, a weaker kick was tried too.", "limits": "This is one site and one direction, and counts only the first flight. What leaves is taken to be neutral, and the electrons stay in their lowest state that was found. Their total spin is free to change, which a real flight may be too quick for, and would then cost more. There are no vibrations, which would spread the threshold, and no spin–orbit coupling, which would lower it for a heavy open-shell atom. It isn't the ion energy at which sputtering begins, since an ion passes on only part of its energy, and that has to be turned outwards.", "check_against_measurements": "Three thresholds in r²SCAN were checked against electron-beam damage. A threshold's largest part is the energy to free an atom, which was checked by 24 elements' cohesive energies, without zero-point or spin–orbit terms. In r²SCAN those are a mean of 0.36 eV (6%) off, and the differences between elements 0.51 eV (25%), of which 94% have the right sign. The three thresholds meet the marks that were set beforehand, and those differences miss theirs, of 20%. Neither check has a surface of this sort, so it's unchecked.", "slab": "Cl₄Ge₂₈H₂₀Si₂₈, over 122 Å². The slab was cut from the bulk crystal, with 7 atomic layers and an H-capped back. The lowest 2 layers and their H are held. Of the surface before its modification: The alloy is one random arrangement, with each layer half Ge and every dimer Si–Ge, whereas Ge gathers at a real face. The modified layer is the lowest, in r²SCAN+rVV10 in our DFT code, of those that learned potentials proposed after 4,977 trial structures. A plasma leaves a layer that is less ordered, and often thicker. Its lattice is r²SCAN+rVV10's, from our DFT code. Its free atoms were relaxed in r²SCAN in VASP, to a largest force of 0.04 eV/Å.", "threshold_in_r²SCAN": {"eV": 4.98, "between_eV": [4.81, 5.075], "found": "where the spare energy vanishes, by interpolation", "the_Cl_leaves_just_above_it_as": "Cl", "ratio_to_the_frozen_removal_energy": 1.2}, "the_kicked_atoms": {"about": "In r²SCAN, before the kick. Bonds are judged by distance, up to 1.25 times the covalent radii's sum, but none is counted between a compound's cations, and only one for an H on a non-metal. Bader's charges scatter by about 0.1 e between like atoms, and divide a bond between the host's own atoms unreliably.", "kicked_mass_Da": 35.5, "depth_of_the_Cl_under_the_highest_atom_Å": 0.0, "bonds_to_the_rest_Å": {"Cl–Si": [2.07]}, "Bader_charges_e": {"the_kicked_Cl": -0.75, "mean_of_the_atoms_that_hold_it": {"Si": 0.95}}, "the_slab's_gap_on_these_k_points_eV": 1.58}, "frozen_removal_energy": {"about": "The energy to take the kicked atoms far away with every atom frozen, theirs and the slab's, as single points on the r²SCAN structure. The slab and the free atoms are each neutral, and each the lowest that a few starting spins led to. The other methods start from r²SCAN's electronic states, and only rVV10 has long-range dispersion. Nothing relaxes, so it's more than a desorption energy.", "eV": {"r²SCAN": 4.15, "r²SCAN+rVV10": 4.25, "PBEsol": 4.42, "RPBE": 3.92, "HSE06": 4.16}, "the_methods": "agree that it costs energy", "spread_eV": 0.5, "spread_%_of_r²SCAN's": 12.0, "moments_in_r²SCAN_μB": {"free Cl": 1, "the slab that is left": 1.0}}, "trials_in_r²SCAN": [{"kick_eV": 4.81, "outcome": "Cl comes clear, but would fall back", "after_fs": 115, "steps_calculated": 54, "highest_rise_Å": 2.85, "kinetic_energy_along_the_normal_eV": 0.23, "binding_that_remains_eV": 0.45, "spare_eV": -0.26, "gained_by_changes_of_spin_state_eV": 0.02, "drift_of_the_total_energy_%_of_the_kick": 0.7}, {"kick_eV": 5.075, "outcome": "Cl leaves", "after_fs": 102, "steps_calculated": 48, "highest_rise_Å": 2.96, "kinetic_energy_along_the_normal_eV": 0.55, "binding_that_remains_eV": 0.38, "spare_eV": 0.13, "gained_by_changes_of_spin_state_eV": 0.02, "drift_of_the_total_energy_%_of_the_kick": 0.7}, {"kick_eV": 6.109, "outcome": "Cl leaves", "after_fs": 72, "steps_calculated": 36, "highest_rise_Å": 2.92, "kinetic_energy_along_the_normal_eV": 1.79, "binding_that_remains_eV": 0.35, "spare_eV": 1.4, "gained_by_changes_of_spin_state_eV": 0.02, "drift_of_the_total_energy_%_of_the_kick": 0.5}], "the_slowest_flight_that_left": {"about": "In r²SCAN, after the kick of 5.075 eV. The rise, the kinetic energy and the pull are along the normal, for the centre of mass of the kicked atoms with any ligands that hung on them, less any that have broken away. Their moment is that within the PAW spheres, which hold only part of it.", "columns": ["fs", "rise_Å", "kinetic_energy_eV", "the_cell's_potential_energy_eV", "pull_back_eV_per_Å", "moment_μB"], "rows": [[10.13, 0.51, 4.16, 0.88, 2.56, 0.0], [22.36, 1.04, 2.84, 2.03, 2.3, 0.0], [35.56, 1.51, 1.86, 2.93, 1.87, 0.0], [53.16, 2.0, 1.07, 3.77, 1.36, 0.0], [77.36, 2.52, 0.68, 4.0, 0.45, 0.44]], "hardest_pull_eV_per_Å": 2.57, "at_a_rise_of_Å": 0.6, "as_Cl_comes_clear": {"angle_from_the_normal_deg": 20, "kinetic_energy_of_its_sideways_motion_eV": 0.07, "kinetic_energy_of_the_slab_eV": 0.39, "largest_move_of_an_atom_of_the_slab_Å": 0.28}}, "least_energy_of_a_particle_that_could_give_the_kick": {"about": "By the kinematics of one elastic head-on collision, from the r²SCAN threshold. They hold only for one direct hit from behind the atom, as by an electron that has crossed a thin foil, and aren't thresholds for a plasma's ions.", "an_ion_eV": {"He": 13.7, "Ne": 5.39, "Ar": 5.0, "Kr": 5.96, "Xe": 7.44}, "an_electron_keV": 75.0}, "tests_of_the_method": {"The frozen removal energy in r²SCAN on a Γ-centred 3×3 mesh": {"eV": 4.15, "difference_eV": 0.0, "difference_%": 0.0}}, "structure": {"about": "In Å, with atoms counted from 0.", "cell": [[11.067, 0.0, 0.0], [0.0, 11.067, 0.0], [0.0, 0.0, 25.0]], "symbols": ["Si", "Si", "Ge", "Si", "Ge", "Si", "Ge", "Ge", "Ge", "Si", "Ge", "Si", "Si", "Si", "Ge", "Ge", "H", "H", "H", "H", "H", "H", "H", "H", "H", "H", "H", "H", "H", "H", "H", "H", "Si", "Ge", "Ge", "Si", "Ge", "Si", "Si", "Ge", "Si", "Ge", "Si", "Ge", "Si", "Ge", "Ge", "Si", "Ge", "Si", "Si", "Ge", "Si", "Ge", "Ge", "Si", "Ge", "Si", "Si", "Ge", "Ge", "Ge", "Si", "Si", "Si", "Ge", "Si", "Ge", "Si", "Ge", "Si", "Ge", "H", "H", "Cl", "H", "Cl", "Cl", "Cl", "H"], "positions": [[8.3, 5.533, 2.959], [0.0, 8.3, 2.959], [8.3, 0.0, 2.959], [0.0, 2.767, 2.959], [2.767, 5.533, 2.959], [5.533, 8.3, 2.959], [2.767, 0.0, 2.959], [5.533, 2.767, 2.959], [9.683, 4.15, 4.343], [1.383, 6.917, 4.343], [9.683, 9.683, 4.343], [1.383, 1.383, 4.343], [4.15, 4.15, 4.343], [6.917, 6.917, 4.343], [4.15, 9.683, 4.343], [6.917, 1.383, 4.343], [7.483, 4.721, 2.046], [9.133, 6.326, 2.044], [0.831, 9.102, 2.049], [10.237, 7.505, 2.044], [7.467, 10.225, 2.018], [9.121, 0.841, 2.006], [10.257, 1.954, 2.036], [0.807, 3.582, 2.037], [3.584, 6.371, 2.0], [1.93, 4.685, 2.029], [6.342, 9.119, 2.042], [4.724, 7.488, 2.036], [1.928, 10.234, 2.017], [3.598, 0.842, 2.015], [6.372, 3.599, 2.017], [4.704, 1.916, 2.021], [0.052, 5.514, 5.702], [2.755, 8.277, 5.743], [11.066, 0.044, 5.76], [2.722, 2.809, 5.674], [5.536, 5.532, 5.72], [8.255, 8.303, 5.687], [5.548, 11.048, 5.714], [8.335, 2.739, 5.788], [1.364, 4.129, 7.133], [4.165, 6.917, 7.221], [1.399, 9.702, 7.059], [4.116, 1.386, 6.986], [6.937, 4.164, 7.062], [9.663, 6.9, 6.986], [6.904, 9.669, 7.169], [9.719, 1.398, 7.23], [2.729, 5.491, 8.614], [5.537, 8.306, 8.643], [2.768, 11.055, 8.362], [5.537, 2.775, 8.369], [8.277, 5.543, 8.362], [11.053, 8.324, 8.367], [8.34, 11.06, 8.635], [0.037, 2.763, 8.578], [4.214, 4.073, 9.951], [6.992, 6.848, 9.845], [4.079, 9.766, 9.839], [6.84, 1.441, 9.938], [9.63, 4.227, 9.856], [1.299, 6.99, 9.931], [9.769, 9.605, 9.914], [1.46, 1.295, 9.821], [6.064, 5.078, 11.099], [8.793, 7.786, 11.138], [4.993, 0.456, 11.097], [7.778, 3.323, 11.178], [10.526, 6.053, 11.121], [2.267, 8.878, 11.141], [0.505, 10.592, 11.053], [3.253, 2.179, 11.162], [2.649, 8.549, 12.595], [8.172, 2.996, 12.63], [5.509, -0.147, 13.011], [8.383, 8.143, 12.577], [5.562, 5.683, 13.017], [-0.014, 11.196, 12.969], [11.018, 5.483, 13.049], [2.841, 2.509, 12.607]], "held_atoms": [0, 1, 2, 3, 4, 5, 6, 7, 8, 9, 10, 11, 12, 13, 14, 15, 16, 17, 18, 19, 20, 21, 22, 23, 24, 25, 26, 27, 28, 29, 30, 31], "kicked_atoms": [78], "direction_of_the_kick": [0, 0, 1], "moves_of_over_0.2_Å_by_the_end_of_the_trial_at_5.075_eV": {"Ge 60": [0.1, 0.07, 0.25], "Ge 61": [-0.07, -0.1, 0.23], "Si 68": [-0.01, 0.02, 0.22], "Cl 78": [-0.33, 0.37, 2.96]}}, "run_times": ["r²SCAN relaxation in VASP (80 atoms): 739 s on 32 vCPUs (AMD EPYC).", "single point in VASP (r²SCAN), 7 runs (79 to 80 atoms): 65 to 391 s each on 32 vCPUs (AMD EPYC).", "single points of a free atom or molecule in VASP, in several spin states (r²SCAN) (1 atoms): 31 s on 16 vCPUs (AMD EPYC).", "a leg of a r²SCAN trajectory in VASP, 4 runs (80 atoms): 1,110 to 4,802 s each on 32 vCPUs (AMD EPYC, Intel Xeon).", "single points in VASP (r²SCAN, r²SCAN+rVV10, PBEsol, RPBE), 2 runs (79 to 80 atoms): 178 to 336 s each on 32 vCPUs (AMD EPYC).", "single points of a free atom or molecule in VASP, in several spin states (r²SCAN, r²SCAN+rVV10, PBEsol, RPBE) (1 atoms): 41 s on 16 vCPUs (AMD EPYC).", "r²SCAN single point in VASP, with Bader's charges by critic2 (80 atoms): 117 s on 32 vCPUs (AMD EPYC).", "single points in VASP (r²SCAN, HSE06), 2 runs (79 to 80 atoms): 855 to 2,203 s each on 32 vCPUs (AMD EPYC, Intel Xeon).", "single points of a free atom or molecule in VASP, in several spin states (r²SCAN, HSE06) (1 atoms): 42 s on 16 vCPUs (Intel Xeon)."]}